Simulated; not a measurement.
{"formula": "C17H18O5", "space_group": "C2", "property": "refractive index and optical absorption", "method": {"name": "r²SCAN+rVV10 by independent particles, moved to HSE06's gap, without excitons, local fields, phonons or spin–orbit coupling", "program": "dft", "known_error": "In our tests on three crystals of molecules or rare-gas atoms the refractive index was 6 to 9% too high, partly because their relaxed cells are denser than the measured ones."}, "notes": ["Local fields, which are strong in a molecule or a molecular ion, would lower the index most along its bonds, and can halve the birefringence, though they hardly changed a carbonate's.", "The onsets rest on HSE06's gap, which is too narrow in such crystals, and leave out excitons, which lower a real edge and so take back much of that error, or reverse it. In our two tests, that gap lay 0.3 and 0.4 eV above the measured edge of absorption.", "Coordinates of k are in the reciprocal axes of the conventional cell.", "The remaining notes are on the crystal's structure and ground state.", "In a crystal of molecules, the gap in r²SCAN+rVV10 was typically 35 to 45% narrower than by G₀W₀ in our tests."], "structure": {"cell": {"a": 22.765, "b": 5.249, "c": 11.945, "beta": 90.88}, "sites": [["C", "4c", 0.0033, -0.0111, 0.2214], ["C", "4c", 0.0304, 0.8234, 0.8609], ["C", "4c", 0.0358, 0.1903, 0.7268], ["C", "4c", 0.0563, 0.1109, 0.1671], ["C", "4c", 0.0675, 0.8841, 0.3778], ["C", "4c", 0.0772, 0.7296, 0.4713], ["C", "4c", 0.0987, 0.2413, 0.2483], ["C", "4c", 0.1042, 0.094, 0.3564], ["C", "4c", 0.1226, 0.7884, 0.5446], ["C", "4c", 0.1513, 0.0172, 0.1155], ["C", "4c", 0.1491, 0.1485, 0.432], ["C", "4c", 0.1594, 1, 0.5277], ["C", "4c", 0.1661, 0.1075, -0.001], ["C", "4c", 0.1718, 0.6845, 0.719], ["C", "4c", 0.1922, 0.8123, 0.1586], ["C", "4c", 0.2044, 0.0475, 0.6093], ["C", "4c", 0.2109, 0.8952, 0.7003], ["H", "4c", 0.0019, 0.6752, 0.8937], ["H", "4c", 0.0116, 0.3135, 0.6686], ["H", "4c", 0.0469, 0.9371, 0.931], ["H", "4c", 0.0406, 0.2473, 0.1032], ["H", "4c", 0.0555, 0.3106, 0.7915], ["H", "4c", 0.0496, 0.5659, 0.4865], ["H", "4c", 0.0714, 0.0989, 0.6821], ["H", "4c", 0.0678, 0.7352, 0.8204], ["H", "4c", 0.0879, 0.4414, 0.2623], ["H", "4c", 0.1346, 0.25, 0.9694], ["H", "4c", 0.1662, -0.0535, 0.9412], ["H", "4c", 0.1782, 0.3075, 0.4152], ["H", "4c", 0.1797, 0.7569, 0.2431], ["H", "4c", 0.189, 0.6448, 0.105], ["H", "4c", 0.2096, 0.1946, 0.0001], ["H", "4c", 0.2373, 0.8826, 0.16], ["H", "4c", 0.2335, 0.2096, 0.5978], ["H", "4c", 0.2446, 0.925, 0.7635], ["O", "4c", 0.0229, 0.8134, 0.3095], ["O", "4c", 0.0923, 0.9207, 0.1192], ["O", "4c", 0.1296, 0.6357, 0.6358], ["O", "4c", 0.1522, 0.236, 0.1883], ["O", "4c", 0.1712, 0.5453, 0.7999]], "relaxed_in": "r²SCAN+rVV10", "starting_structure": "a measured one from the Crystallography Open Database"}, "values": {"refractive_index_at_long_wavelengths": 1.74, "electronic_permittivity": 3.03, "refractive_index_at_589_nm": 1.81, "refractive_index_at_589_nm_by_polarisation": {"at 31° from a": 1.63, "along b": 1.71, "at 32° from c": 2.05}, "birefringence_at_long_wavelengths": 0.312, "birefringence_at_589_nm": 0.416, "abbe_number": 13, "onset_of_direct_absorption_at_1_per_μm_eV": 3.7, "onset_above_band_gap_eV": 0.01, "onset_of_direct_absorption_at_10_per_μm_eV": 3.7, "direct_absorption_at_589_nm_per_μm": 0, "efficiency_of_an_ideal_solar_cell_0.5_μm_thick_by_direct_absorption_percent": 0.5}, "ground_state": {"method": "r²SCAN+rVV10", "program": "dft", "energy_above_hull_meV_per_atom": 192, "magnetic_order": "none"}, "notes_on_the_results": {"notes": ["Every transition is moved up by 0.73 eV, which makes the least direct gap 3.70 eV, as in HSE06. That is also its band gap, to within 0.02 eV.", "The transition across r²SCAN+rVV10's least direct gap, at a point near k = (0, 0.43, 0.08), is allowed: its Kane energy 2|p|²/m is 1.43 eV, as a mean over polarisations. That is summed over the 2 transitions within about 0.03 eV of the lowest. Another strong transition lies only 0.05 eV higher, and isn't counted.", "The polarisations' onsets lie close together: their spread, from where one reaches 1 per μm to where all do, is 0.01 eV.", "Up to 11 eV, the mean ε₂, smoothed by 0.1 eV, has peaks of 6.7 at 3.8 eV and 2.6 at 5.5 eV."]}, "run_times": {"this_property": ["HSE06 single point with band energies (80 atoms, 25 k-points, bands at 8 k-points): 2.8 min on 32 vCPUs (Intel Xeon).", "r²SCAN+rVV10 single point with independent-particle optics (80 atoms, 24 k-points, 12-point k-mesh for the optics, 297 bands, k·p interpolation between the k-points): 78 s on 16 vCPUs (Intel Xeon).", "r²SCAN+rVV10 single point with independent-particle optics (80 atoms, 24 k-points, 1 k-point for the optics, 109 empty bands): 1.8 min on 16 vCPUs (Intel Xeon).", "Together these used 2.3 vCPU-hours."]}}